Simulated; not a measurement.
{"formula": "Y2RhPd", "space_group": "P4/mmm", "property": "Bader charges", "method": {"name": "r²SCAN, with Bader's analysis of the density", "program": "our DFT code", "known_error": "In our tests on over 100 crystals, our DFT code's and VASP's mean charges of an element differed by 0.01 e in the median, and by about 0.3 e at most, in perchlorates, where our DFT code's match a calculation with all the electrons."}, "notes": ["A Bader charge is not an oxidation state: in a salt it's usually smaller, and in an alloy it also counts how the atoms share the space.", "Our own script averages the atoms' charges, and gives any maximum of the density on a bond between two like atoms of a non-metal or metalloid to those atoms.", "Electrons between the atoms, as in an electride, count as an atom's unless the density has a maximum there."], "caution": "The crystal's structure or ground state is in some doubt; see the notes after the results.", "structure": {"cell": {"a": 4.902, "c": 3.437}, "sites": [["Y", "2e", 0, 0.5, 0.5], ["Rh", "1a", 0, 0, 0], ["Pd", "1c", 0.5, 0.5, 0]], "relaxed_in": "r²SCAN", "starting_structure": "a calculated one from the Alexandria database"}, "values": {"mean_charges_e": {"Y": 1.63, "Rh": -1.72, "Pd": -1.54}, "mean_basin_volumes_Å3": {"Y": 15.0, "Rh": 26.8, "Pd": 25.8}}, "ground_state": {"method": "r²SCAN", "program": "our DFT code", "energy_above_hull_meV_per_atom": 21, "magnetic_order": "none"}, "notes_on_the_results": {"notes": ["The remaining notes are on the crystal's structure and ground state.", "Another structure of this formula, one from Alexandria in space group P4/mmm too but with its atoms arranged differently, lies 7 meV per atom below the crystal."]}, "run_times": {"this_property": ["Our DFT code, r²SCAN single point with Bader charges (4 atoms, 2,560 k-points): 27 s on 4 vCPUs (Intel Xeon)."]}}